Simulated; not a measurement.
{"property": "adsorption energy", "adsorbate": "B2H6", "adsorbate_name": "diborane", "adsorbate_formula": "H6B2", "surface": "bare hexagonal La₂O₃(0001)", "series": ["Adsorption of B2H6 on bare oxides, changing the oxide"], "definition": "The energy of the slab with one adsorbate, less those of the relaxed clean slab and the free adsorbate, so that a negative one means binding. It has no zero-point, thermal or spin–orbit term.", "method": "Plane-wave PAW DFT, with a dipole correction and Gaussian smearing of 0.01 eV, extrapolated to none. r²SCAN+rVV10 relaxed the slabs at a cutoff of 570 eV with the Γ point. rev-vdW-DF2, RPBE-D3, HSE06-D3 and ωB97M-V are self-consistent single points on those structures, at 510 eV (570 for ωB97M-V). D3 is the dftd3 library's, with zero damping for RPBE and Becke–Johnson damping for HSE06. The free adsorbate is in a box, at Γ. The DFT code's cutoffs are the middle of a smooth edge, and its single points have its search for lower electronic states. The slab's runs have no spin, and that with the adsorbate was tested for a magnetic state.", "slab": "The slab was cut from the bulk crystal, with 2 layers of five planes, of which the lowest is held. Its back is bare and relaxed. Its cell has 54 O and 36 La, and one adsorbate on one side, which is 0.83 per nm².", "search": "The learned potential PET-MAD with D3 proposed poses from 80 starts and 48 further moves, and a second search proposed other sites for a product. DFT took a few steps in 10 trials, and went on to relax 5. The search was for the whole molecule, and didn't look for its reactions, whose products may lie much lower. Starts were put in contact, so a barrier may lie between the gas and a structure here.", "known_errors": "Against 25 measured energies of small molecules on bare MgO, TiO₂ and ZnO, r²SCAN+rVV10 passed our check. It missed them by 0.12 eV on average (20% of their mean), always binding too strongly, and changes between like cases by 0.08 eV (23%). The other methods' errors in the energies were 9% in rev-vdW-DF2, 17% in RPBE-D3, 24% in HSE06-D3 and 19% in ωB97M-V. None of those adsorbates had B, so this case counts as unchecked. In 76 adsorptions of molecules on silicon and, less often, its oxide and nitride, mostly weak ones, the mean differences from our values corrected to CCSD(T) were 8% (0.05 eV) for r²SCAN+rVV10, 10% for rev-vdW-DF2, 12% for ωB97M-V, 15% for RPBE-D3 and 17% for HSE06-D3. In 70 random cases, two searches that were at least as thorough as this one differed by over 0.05 eV in five (by up to 1.2 eV, or about 50%), and in a sixth only one of them found a minimum with the molecule whole. So a lower structure is missed in a few per cent or more. In 25 cases, 1.3 to 2 times the area moved the energy by 0.02 eV on average (1%), and 0.19 at most. In 27 cases on nine crystalline faces, a slab half as thick again moved it by 0.01 eV on average (1%) and 0.08 at most, but on rutile TiO₂(110) the thickness moved it by up to 0.3 eV (12%).", "adsorption_energy_eV": {"r²SCAN+rVV10": -0.37, "rev-vdW-DF2": -0.3, "RPBE-D3": -0.32, "HSE06-D3": -0.45, "ωB97M-V": -0.38}, "agreement": "The 5 functionals agree on the sign. They span 0.15 eV, or 41% of r²SCAN+rVV10's value.", "lower_product_from_another_start": {"about": "So in r²SCAN+rVV10 the whole adsorbate is at best metastable. The barrier to this wasn't calculated and may be high, and other products may lie lower.", "binding": "1 of its B is bonded to 1 O of the surface; 3 of its H are each bonded to 1 La of the surface; 1 of its B is bonded to 1 La of the surface. It has rearranged. Within the adsorbate 1 B–H bond opened.", "energy_from_the_same_zero_eV": {"r²SCAN+rVV10": -1.78, "rev-vdW-DF2": -1.57, "RPBE-D3": -1.38, "HSE06-D3": -1.99, "ωB97M-V": -1.8}}, "in_r²SCAN+rVV10": {"geometry": {"about": "A bond here is a distance within 0.4 Å of the sum of two covalent radii, or 0.3 Å with H, and a partial one within about 0.7 Å.", "binding": "Its H is near enough to the surface's La for a long or partial bond.", "bonds_to_the_surface": {"adsorbate H (which had bonds to 1 B) to surface La (which had bonds to 6 O)": {"ang": [2.85], "bond_index_ICOBI": [0.04]}}, "height_of_its_lowest_B_over_the_outermost_O_ang": 2.69, "its_most_changed_bonds_free_and_adsorbed_ang": {"B–H": [[1.188, 1.193], [1.313, 1.318], [1.313, 1.318], [1.188, 1.193]]}, "largest_move_in_the_slab_but_for_H_ang": {"O": 0.08}, "shortest_distance_to_its_periodic_images_ang": 8.87}, "parts_of_the_energy_eV": {"straining_the_slab": 0.02, "straining_the_adsorbate": 0.0, "joining_the_two_in_those_shapes": -0.39}, "rVV10's_term_within_the_whole_eV": -0.2, "bader_charges_e": {"net_on_the_adsorbate's_atoms": -0.03, "at_its_closest_bonds_before_and_after": {"adsorbate H (which had bonds to 1 B)": [-0.61, -0.63], "surface La (which had bonds to 6 O)": [2.09, 2.08]}}, "dipole_of_the_free_adsorbate_debye": 0.0, "shift_of_the_vacuum_level_on_adsorption_eV": -0.06, "structure": {"about": "In Å, from the slab's nearest atom, with z along the outward normal.", "cell_ang": [[11.786, 0.0, 0.0], [-5.893, 10.207, 0.0], [0.0, 0.0, 31.0]], "adsorbate": ["B 1.06 1.22 2.67", "H 0.48 2.14 2.19", "H 1.94 0.76 1.81", "H 0.49 0.31 3.18", "B 2.82 1.22 2.67", "H 3.40 0.32 3.18", "H 1.94 1.71 3.52", "H 3.40 2.15 2.19"], "nearest_atoms_of_the_slab": ["O 0.00 0.00 0.00", "O 3.89 0.00 0.00", "La 3.91 2.27 -0.61", "La -0.03 2.27 -0.61", "O 1.94 3.43 -0.10", "La 1.94 -1.15 -0.66", "O -1.99 3.41 -0.02", "O 5.87 3.40 -0.02", "O 1.94 1.12 -2.14", "O 1.94 -3.41 -0.04"]}}, "orbital_levels_from_the_vacuum_eV": {"about": "A thin slab's edges differ from a thick crystal's, and may be those of either face. An empty level within 1.2 eV of the vacuum is left out.", "r²SCAN+rVV10": {"clean_slab_over_the_whole_zone": {"highest_filled": -5.74, "lowest_empty": -1.34}, "free_adsorbate": {"highest_filled": -8.14, "lowest_empty": -1.6}, "clean_slab_on_the_mesh": {"highest_filled": -5.81, "lowest_empty": -1.34}, "with_the_adsorbate_on_the_mesh": {"highest_filled": -5.74, "lowest_empty": -1.64, "shares_of_those_on_the_adsorbate": [0.0, 0.88]}}, "HSE06": {"clean_slab_over_the_whole_zone": {"highest_filled": -6.36}, "free_adsorbate": {"highest_filled": -8.85, "lowest_empty": -1.37}, "clean_slab_on_the_mesh": {"highest_filled": -6.44}, "with_the_adsorbate_on_the_mesh": {"highest_filled": -6.38, "lowest_empty": -1.3, "shares_of_those_on_the_adsorbate": [0.0, 0.89]}}}, "runs_below": "They are those on the slab with its adsorbate, and any that ran out of memory. The references' had like inputs, and are left out with their warnings. The first steps were stopped after six on purpose, which the DFT code can call a failure.", "run_times": ["search for poses with the learned potential PET-MAD-S 1.6.0 and D3 (98 atoms): 798 s on 16 vCPUs (AMD EPYC).", "r²SCAN+rVV10 first steps from several poses in the DFT code, 3 runs (98 atoms): 357 to 504 s each on 8 vCPUs (AMD EPYC, Intel Xeon).", "r²SCAN+rVV10 relaxation, 5 runs (98 atoms): 92 to 363 s each on 8 vCPUs (AMD EPYC, Intel Xeon).", "relaxations with a learned potential, and not DFT (98 atoms): 25 s on one shared H100.", "r²SCAN+rVV10 single point, 3 runs (98 atoms): 227 to 415 s each on 8 vCPUs (Intel Xeon).", "rev-vdW-DF2 and RPBE single points, 2 runs (98 atoms): 58 to 115 s each on 8 vCPUs (AMD EPYC, Intel Xeon).", "HSE06 single point, 2 runs (98 atoms): 408 to 701 s each on 8 vCPUs (AMD EPYC, Intel Xeon).", "ωB97M-V single point, 2 runs (98 atoms): 2,165 to 2,278 s each on 8 vCPUs (Intel Xeon)."]}